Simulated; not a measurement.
{"formula": "BaZn3Sn4O12", "space_group": "Im-3", "property": "point defect", "of": {"defect": "Sb on Sn's site"}, "method": {"name": "r²SCAN supercell at one k-point, searched from several starting structures in PBEsol, relaxed in VASP, given its energies by single points in our DFT code, corrected for its size, and set against HSE06's band edges", "program": "VASP 6.6.1 for the supercells' structures, with our DFT code for their energies, our DFT code for the band edges and the permittivity, and pydefect 0.10.1 for the correction", "known_error": "Twenty donors' levels were 0.15 eV from measured ones on average, but the seven deeper than 0.1 eV were 0.4 off and the worst 1.4; formation energies were 0.5 eV off for Schottky and Frenkel pairs, nearly all in halides, and a like calculation of neutral oxygen vacancies was 0.8 eV off. All those tests but the oxygen vacancies' had VASP's energies for the supercells, and not our DFT code's. The cells weren't relaxed again in our DFT code, which would usually change the energies only slightly."}, "notes": ["Charges from +1 to −1 were calculated, in a supercell of 80 atoms whose images lie 11.0 Å apart. There, at one mean-value k-point, away from Γ, VASP relaxed nine defect structures with PBEsol, and then, with r²SCAN, the best at each charge that the defect held. A relaxation stops, often at its first step in the second functional, once it is predicted to gain under 4 meV more in the first or 8 meV in the second, and that gain is counted. One that runs out of steps may have up to 50 meV left. The size correction (after Kumagai and Oba) uses a static permittivity of 22.", "The remaining notes are on the crystal's structure and ground state.", "The gap of an oxide of Zn, Cd, In or tetravalent Sn in r²SCAN is often half the real one."], "caution": "Some of these results are doubtful; see the notes after them.", "values": {"host_band_gap_eV": 2.95, "stable_charges": [1, 0], "further_charges_may_be_stable": true, "transition_levels": [{"charges": "+1/0", "above_valence_band_eV": 2.95, "below_conduction_band_eV": 0.01, "kind": "shallow donor"}], "formation_energy_with_fermi_level_at_valence_band_top_eV": {"+1": -2.65, "0": 0.3}, "formation_energy_with_fermi_level_in_mid_gap_eV": -1.17, "growth_for_these_energies": {"favours_the_defect": "most", "chemical_potentials_from_elements_at_0_K_eV": {"Sb": 0.0, "Sn": -0.82}, "in_equilibrium_with": ["the phases into which the crystal would decompose, in its place", "solid SnO₂ from the Materials Project", "solid BaSnO₃ from the Materials Project", "solid BaSb₂O₄ (structure by analogy)", "solid BaSb₂O₆ from the Materials Project"]}}, "structure": {"cell": {"a": 7.794}, "sites": [["Ba", "2a", 0, 0, 0], ["Zn", "6b", 0, 0.5, 0.5], ["Sn", "8c", 0.25, 0.25, 0.25], ["O", "24g", 0, 0.1814, 0.3104]], "relaxed_in": "r²SCAN", "starting_structure": "a calculated one from the Alexandria database"}, "ground_state": {"method": "r²SCAN", "program": "our DFT code", "energy_above_hull_meV_per_atom": 79, "magnetic_order": "none"}, "notes_on_the_results": {"notes": ["Aligned by the mean electrostatic potential, HSE06's valence-band top lies 0.91 eV below r²SCAN's, and its conduction-band bottom 0.16 eV above r²SCAN's, whose gap is 1.89 eV with the supercell's settings. These values leave out spin–orbit coupling, which hardly changes the ground state's gap. Unless it is said below, a deep level stays put while those edges move, so its depth changes by that edge's shift.", "The formation energies and levels are from single points in our DFT code with r²SCAN, at the same k-point, on the structures that VASP relaxed: the perfect cell's and the defect's at charges of +1 and −1. The elements' energies are our DFT code's too, as the chemical potentials are. The structures, the spins, the orbitals that decide which states count and the band masses are VASP's. So are r²SCAN's own gap and band edges above.", "The level (+1/0) is shallow: no deeper state of its electron was found by a search that began in PBEsol, and a hydrogen-like model with a calculated band mass of 0.24 free-electron masses binds it by under 0.01 eV.", "At a charge of +1, it has 6 O at 2.01 Å, where Sn had 6 O at 2.07 Å.", "These energies put the crystal 79 meV per atom above its competing phases of other formulas, so it is taken as level with them, which narrows the chemical potentials' range or fixes them.", "At a charge of −1 the extra electrons spread widely from each of the search's usual starting structures that settled in PBEsol, whose conduction band lies too low. So three distorted starting structures were relaxed again at a k-point where that band lies 0.82 eV higher. The lowest structure that kept those electrons localised was relaxed in r²SCAN at the usual k-point, but gave no such state there. A DX centre isn't ruled out.", "With the Fermi level at the valence-band top, the formation energy is 4.79 eV at a charge of −1. By these runs that charge is never stable, and in a larger cell the defect may not keep it.", "O₂ is taken as no richer than at 1000 K and 1 bar, and all else is at 0 K. With the Fermi level less than 2.65 eV above the valence-band top its energy is below zero, so it would form until it had pushed the Fermi level back. No growth is in equilibrium with so unstable a crystal. Its own atoms' chemical potentials are on average 0.08 eV higher than those that are used, and one element's may be many times that, which would shift the formation energies, but not the levels.", "Only the nearest neighbours are listed, so longer bonds may be left out. HSE06 often makes so wide a gap too narrow, by a few tenths of an eV or, in the widest, by over 2 eV, so levels may lie further from one edge or both than is given, and one just inside the true gap may be missed. The edges' error also passes into the formation energies of charged states, and of those with a shallow or localised carrier."]}, "run_times": {"this_property": ["Our DFT code, r²SCAN single point (20 atoms, 32 k-points): 7 s on 4 vCPUs (Intel Xeon).", "Our DFT code, HSE06 single point with band energies (20 atoms, 32 k-points, bands at 1 k-point): 53 s on 16 vCPUs (Intel Xeon).", "Our DFT code, r²SCAN single point with band energies (20 atoms, 5×5×5 k-mesh, bands at 4 k-points): 11 s on 4 vCPUs (Intel Xeon).", "Our DFT code, r²SCAN DFPT Γ-point phonons, permittivity and Born charges with their ground state (20 atoms, 4×4×4 k-mesh, further k-points of its own for the field's response): 71 s on 16 vCPUs (Intel Xeon).", "Our DFT code, r²SCAN DFPT Γ-point phonons with their ground state (20 atoms, 256 k-points): 1.7 min on 16 vCPUs (Intel Xeon).", "pydefect, finite-size charge corrections, 10 runs: 1 to 3 s each on 4 vCPUs (AMD EPYC), summing to 26 s.", "Our DFT code, r²SCAN single point, 3 runs (80 atoms, 1 k-point): from 23 s (charged cell) to 58 s on 4 vCPUs (Intel Xeon), summing to 1.8 min.", "Its runs, timed or not, include those on the perfect crystal, and any on an element, but not those behind its hull of competing phases."]}}